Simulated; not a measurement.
{"guest": "O", "face": "C54-TiSi₂(131)", "about": "O on the face and between the atoms under it. That bears on whether it gathers at the face of a growing film of TiSi2, or is buried in it. The face was cut from the crystal with a = 4.81, b = 8.27, c = 8.54 Å, with Si and Ti outermost.", "coverage": "4 O atoms in the cell, or 5.4 on each nm². One goes under the face while the others stay on their sites.", "method": "Plane-wave PAW DFT in VASP 6.6.1, with its usual datasets at 450 eV. rev-vdW-DF2 made the structures, from the proposals of the learned potential PET-MAD. RPBE, BEEF-vdW and r²SCAN+rVV10 are single points on those, with all lengths scaled to each one's own lattice. The face is an ideal one, in a small cell with no other defect, and energies are electronic unless they say otherwise. The slab is Ti20Si40, 9.8 Å thick with its lowest 18 atoms held, in a cell of 0.74 nm² by 23.3 Å. Its k-mesh is 3×2 shifted for structures and 4×4 shifted for energies, which are extrapolated from a Gaussian smearing of 0.2 eV, and have a dipole correction. The slab's runs have no spin, and each state was tested for a magnet from one start in rev-vdW-DF2. Against rev-vdW-DF2's, lengths are +0.7% in RPBE, -0.1% in BEEF-vdW, -0.4% in r²SCAN+rVV10. A depth is measured from the surface that a ball of radius 4 Å traces as it rolls over the film's nuclei. An atom is on the face where that is negative, shallow down to 2.15 Å, and deep from there to 4.3 Å.", "search": "PET-MAD relaxed 64 layers on the lone atom's sites, and DFT 2 of them. The layer is the lowest whose atoms all stay apart and on the face. It was then lowered by 1 move of a single atom to a better site on the face. The atom that goes under is PET-MAD's most weakly bound, among those whose removal moves no other by over 0.9 Å, if there are any. PET-MAD relaxed 480 starts of that atom, on the face and under it, and found 134 minima that leave the other atoms on their sites. DFT relaxed the lowest few of each zone, and also started in up to three shallow holes where PET-MAD has no minimum. A zone's state is the lowest that ended there. Any structure in which whole planes of the film had slid was set aside, even if lower, since these values are for the unfaulted film. PET-MAD then tried 96 bands between near minima, and 48 pushes of the atom. A top is the highest saddle that DFT converged on the lowest route that was found between two states, and was followed down on both sides. A route may begin at any site on the face whose depth is less than −0.8 Å, since moves along the face are taken to be easier. A lower state or route may exist, and a hop this near the face needn't have the bulk's barrier. Last, as a test, each buried state with a film atom over 0.6 Å off its clean site was shaken at random, by about 0.08 Å an atom, and relaxed again. One such shake can miss an unstable state.", "known_errors": ["Our check against measurements, mostly quoted ones, had only lone atoms in pure metals, with no halogen and only two on a lattice site. It added the interstitials' zero-point energies. For the deepest H's energy against the enthalpy of solution in the bulk, in 14 cases (H), rev-vdW-DF2 was off by a mean 0.11 eV (24% of their mean size), and by 21% in the changes between them, which met our mark. The first figure is 42% in RPBE, 52% in BEEF-vdW and 23% in r²SCAN+rVV10. For the face's state against the deepest, beside the enthalpy of segregation, in 15 cases (C, S, Si and H), rev-vdW-DF2 was off by a mean 0.29 eV (23% of their mean size), and by 56% in the changes between them, which missed our mark. The first figure is 25% in RPBE, 25% in BEEF-vdW and 30% in r²SCAN+rVV10. Those on a lattice site were off by 0.70 eV (50%) and 0.75 eV (79%), against measurements that we had marked beforehand as weak.", "For the barriers against measured ones, most of which are of diffusion in the bulk and were set beside the inner hop's, in 15 cases (C, H, N and O), rev-vdW-DF2 was off by a mean 0.24 eV (18% of their mean size), and by 34% in the changes between them, which missed our mark. The first figure is 17% in RPBE, 19% in BEEF-vdW and 19% in r²SCAN+rVV10.", "In random samples, the differences between a case's states and tops moved by a mean 0.01 eV (1% of their mean size) and at most 0.10 eV, in 174 cases, with two more k-points each way in rev-vdW-DF2. Lone atoms' formation energies then moved by a mean 0.01 eV (1% of their mean size) and at most 0.14 eV, in 171 cases. The Bader charges' grid wasn't tested.", "Our DFT code, a second code with its own datasets, differed on the energies between states and tops by a mean 0.02 eV (1% of their mean size) and at most 0.14 eV, in 122 cases, and in r²SCAN+rVV10 by a mean 0.02 eV (1% of their mean size) and at most 0.15 eV, in 122 cases. It didn't repeat the formation energies.", "On lattice sites, a larger slab moved those differences in rev-vdW-DF2 by a mean 0.11 eV (13% of their mean size) and at most 0.53 eV, in 18 cases, and the formation energies by a mean 0.09 eV (5% of their mean size) and at most 0.59 eV, in 20 cases.", "Between the atoms, a larger slab moved those differences in rev-vdW-DF2 by a mean 0.08 eV (4% of their mean size) and at most 0.37 eV, in 9 cases, and the formation energies by a mean 0.05 eV (4% of their mean size) and at most 0.20 eV, in 9 cases.", "With three times the starts, on the same potential, 1 of 119 states and 1 of 15 tops were new or over 0.05 eV lower."], "states": {"on the face": {"mean_formation_energy_eV": {"from": "H2O less H2, in the gas", "rev-vdW-DF2": -1.7, "RPBE": -1.31, "BEEF-vdW": -1.58, "r²SCAN+rVV10": -1.78, "range": "0.47 eV, 30% of their mean size", "signs": "agree"}, "in_rev-vdW-DF2": {"depth_Å": -1.31, "height_over_the_clean_face's_outermost_atoms_Å": 1.22, "nearest_neighbours_Å": {"Si": [1.67], "Ti": [1.89]}, "nearest_other_guest_Å": 2.83, "bader_charge_e": -1.34, "largest_move_of_a_film_atom_Å": 0.27, "strain_energy_of_the_film_without_its_guests_on_the_structures_mesh_eV": 0.69, "wavenumbers_cm-1": "213 502 615", "it_and_its_neighbours_Å": "O 0.00 0.00 1.22; Si 1.30 -0.28 0.21; Ti -1.54 -0.13 0.14; O 2.88 -3.91 0.90; O -3.26 0.63 0.87; O 2.70 -0.83 1.09"}}, "shallow": {"energy_over_that_on_the_face_eV": {"rev-vdW-DF2": 1.64, "RPBE": 1.89, "BEEF-vdW": 1.84, "r²SCAN+rVV10": 1.87, "range": "0.25 eV, 14% of their mean size", "signs": "agree"}, "in_rev-vdW-DF2": {"depth_Å": 0.54, "height_over_the_clean_face's_outermost_atoms_Å": -0.7, "nearest_neighbours_Å": {"Si": [1.72], "Ti": [1.98, 2.05]}, "nearest_other_guest_Å": 2.46, "bader_charge_e": -1.44, "largest_move_of_a_film_atom_Å": 0.88, "strain_energy_of_the_film_without_its_guests_on_the_structures_mesh_eV": 1.7, "wavenumbers_cm-1": "303 411 610", "it_and_its_neighbours_Å": "O 0.00 0.00 -0.70; Si -0.42 0.88 0.73; Ti 0.95 -1.73 -0.64; Ti 1.04 1.05 -2.12; O 1.22 -3.11 0.83; O 3.60 1.32 0.99; O 1.05 0.35 1.50"}}, "deep": {"energy_over_that_on_the_face_eV": {"rev-vdW-DF2": 2.51, "RPBE": 2.78, "BEEF-vdW": 2.79, "r²SCAN+rVV10": 2.71, "range": "0.28 eV, 10% of their mean size", "signs": "agree"}, "in_rev-vdW-DF2": {"depth_Å": 2.33, "height_over_the_clean_face's_outermost_atoms_Å": -2.87, "nearest_neighbours_Å": {"Si": [1.75, 1.76], "Ti": [1.99, 2.25]}, "nearest_other_guest_Å": 4.0, "bader_charge_e": -1.65, "largest_move_of_a_film_atom_Å": 0.35, "strain_energy_of_the_film_without_its_guests_on_the_structures_mesh_eV": 1.75, "wavenumbers_cm-1": "230 535 578", "it_and_its_neighbours_Å": "O 0.00 0.00 -2.87; Si 1.59 -0.73 -2.75; Si -1.65 -0.58 -3.06; Ti -0.02 1.81 -2.06; Ti -0.04 0.14 -5.12; O 0.13 -2.60 0.89; O 2.33 1.82 0.91; O -0.19 0.47 1.10"}}}, "barriers": {"rates": "By transition-state theory for one atom, at kT/h over the highest in free energy of the top and the two states, with no tunnelling or count of equivalent paths. Only that atom vibrates, harmonically and as in rev-vdW-DF2, with modes under 50 cm⁻¹ raised to that. At a top it has the two modes across its own motion.", "°C": [200, 300, 400], "from the face to the shallow state": {"route": "PET-MAD's route has 2 saddles, of which DFT tried the highest 1. DFT tried the tops of 3 routes.", "inward": {"barrier_eV": {"rev-vdW-DF2": 1.7, "RPBE": 1.95, "BEEF-vdW": 1.89, "r²SCAN+rVV10": 2.0, "range": "0.30 eV, 16% of their mean size"}, "rev-vdW-DF2_zero_point_change_to_the_top_eV": -0.02, "rev-vdW-DF2_prefactor_at_300_°C_per_s": "6.0e+12", "log10_rate_constant_per_s": {"rev-vdW-DF2": [-5.1, -2.0, 0.2], "RPBE": [-7.8, -4.2, -1.6], "BEEF-vdW": [-7.2, -3.7, -1.2], "r²SCAN+rVV10": [-8.3, -4.6, -2.0], "range": [3.2, 2.6, 2.2]}}, "outward": {"no_single_barrier_or_rate": "In rev-vdW-DF2 on the structures' mesh, the route passes a minimum 0.98 eV under this state, at a depth of -0.7 Å, from which it has to climb 0.33 eV. That minimum would hold the atom, and the top's height wouldn't give the time that this way takes.", "top_over_this_state_eV": {"rev-vdW-DF2": 0.07, "RPBE": 0.06, "BEEF-vdW": 0.06, "r²SCAN+rVV10": 0.13, "range": "0.07 eV, of values near zero"}}, "top_in_rev-vdW-DF2": {"depth_Å": 0.2, "height_over_the_clean_face's_outermost_atoms_Å": -0.47, "nearest_neighbours_Å": {"Si": [1.75, 2.17], "Ti": [1.97]}, "nearest_other_guest_Å": 2.58, "bader_charge_e": -1.49, "largest_move_of_a_film_atom_Å": 0.97, "strain_energy_of_the_film_without_its_guests_on_the_structures_mesh_eV": 1.97, "wavenumbers_cm-1": "367 584", "it_and_its_neighbours_Å": "O 0.00 0.00 -0.47; Si -0.49 1.22 0.69; Ti 1.29 -1.49 -0.56; Si -1.67 -1.39 -0.53; O 1.43 -2.98 0.84; O 3.58 1.44 1.00; O 0.87 1.07 1.70"}, "minima_on_its_two_sides_in_rev-vdW-DF2": {"outer": {"is": "with a further guest on another site", "depth_Å": -0.71, "eV_against_the_top_on_the_structures_mesh": -1.05}, "inner": {"is": "with a further guest on another site", "depth_Å": 0.33, "eV_against_the_top_on_the_structures_mesh": -0.04}}}, "from the shallow state to the deep state": {"route": "PET-MAD's route has 3 saddles, of which DFT tried the highest 3. DFT tried the tops of 2 routes.", "inward": {"barrier_eV": {"rev-vdW-DF2": 0.93, "RPBE": 0.94, "BEEF-vdW": 1.0, "r²SCAN+rVV10": 0.9, "range": "0.10 eV, 11% of their mean size"}, "rev-vdW-DF2_zero_point_change_to_the_top_eV": -0.01, "rev-vdW-DF2_prefactor_at_300_°C_per_s": "5.8e+12", "log10_rate_constant_per_s": {"rev-vdW-DF2": [3.0, 4.7, 5.9], "RPBE": [2.9, 4.6, 5.8], "BEEF-vdW": [2.2, 4.1, 5.4], "r²SCAN+rVV10": [3.3, 5.0, 6.1], "range": [1.1, 0.9, 0.7]}}, "outward": {"barrier_eV": {"rev-vdW-DF2": 0.05, "RPBE": 0.05, "BEEF-vdW": 0.05, "r²SCAN+rVV10": 0.06, "range": "0.01 eV, of values near zero"}, "rev-vdW-DF2_zero_point_change_to_the_top_eV": -0.02, "rev-vdW-DF2_prefactor_at_300_°C_per_s": "5.4e+12", "log10_rate_constant_per_s": {"rev-vdW-DF2": [12.3, 12.4, 12.5], "RPBE": [12.3, 12.4, 12.5], "BEEF-vdW": [12.3, 12.4, 12.5], "r²SCAN+rVV10": [12.2, 12.3, 12.4], "range": [0.1, 0.1, 0.1]}}, "top_in_rev-vdW-DF2": {"depth_Å": 1.93, "height_over_the_clean_face's_outermost_atoms_Å": -2.44, "nearest_neighbours_Å": {"Si": [1.75, 1.77], "Ti": [2.0, 2.13]}, "nearest_other_guest_Å": 3.69, "bader_charge_e": -1.65, "largest_move_of_a_film_atom_Å": 0.39, "strain_energy_of_the_film_without_its_guests_on_the_structures_mesh_eV": 1.76, "wavenumbers_cm-1": "517 570", "it_and_its_neighbours_Å": "O 0.00 0.00 -2.44; Si -1.54 -0.41 -3.16; Si 1.67 -0.44 -2.84; Ti 0.09 1.94 -2.00; Ti 0.10 -0.96 -0.54; O 0.25 -2.45 0.88; O 2.47 1.98 0.96; O -0.08 0.66 1.19"}, "minima_on_its_two_sides_in_rev-vdW-DF2": {"outer": {"is": "shallow", "depth_Å": 1.14, "eV_against_the_top_on_the_structures_mesh": -0.35}, "inner": {"is": "deep", "depth_Å": 2.22, "eV_against_the_top_on_the_structures_mesh": -0.05}}}}, "doubts": ["Some of these results are doubtful; see the notes after them."], "notes_on_the_results": {"doubts": ["The shallow state isn't the lowest that was found. A structure with a further guest on another site lies 0.45 eV lower, in rev-vdW-DF2 on the structures' mesh, and such structures weren't sought for themselves.", "The top before the shallow state may be too high, as another route couldn't be settled in DFT. Its proposed saddle didn't converge."]}, "run_times": ["rev-vdW-DF2 single points on a crystal at several volumes in VASP (6 atoms): 784 s on 16 vCPUs (AMD EPYC).", "RPBE single points on a crystal at several volumes in VASP (6 atoms): 281 s on 16 vCPUs (AMD EPYC).", "BEEF-vdW single points on a crystal at several volumes in VASP (6 atoms): 917 s on 16 vCPUs (AMD EPYC).", "r²SCAN+rVV10 single points on a crystal at several volumes in VASP (6 atoms): 1,004 s on 16 vCPUs (AMD EPYC).", "a search with the learned potential PET-MAD, 11 runs (60 to 64 atoms): 20 to 3,027 s each on 16 vCPUs (AMD EPYC, Intel Xeon).", "rev-vdW-DF2 relaxation of a slab in VASP, with the learned potential PET-MAD choosing the steps, 23 runs (60 to 64 atoms): 355 to 3,661 s each on 16 vCPUs (AMD EPYC, Intel Xeon).", "rev-vdW-DF2 single point on a slab in VASP, with Bader's charges by critic2, 9 runs (60 to 64 atoms): 597 to 3,522 s each on 16 vCPUs (AMD EPYC, Intel Xeon).", "RPBE, BEEF-vdW and r²SCAN+rVV10 single points on a slab in VASP, 6 runs (60 to 64 atoms): 2,307 to 6,320 s each on 16 vCPUs (AMD EPYC, Intel Xeon).", "rev-vdW-DF2 test for spin in VASP (60 atoms): 1,679 s on 16 vCPUs (Intel Xeon).", "rev-vdW-DF2 test for spin, force constants of a guest, and single point without it in VASP, 5 runs (64 atoms): 1,973 to 4,922 s each on 16 vCPUs (AMD EPYC, Intel Xeon).", "rev-vdW-DF2 search for a saddle in VASP, with the learned potential PET-MAD choosing the steps, 8 runs (64 atoms): 1,008 to 2,928 s each on 16 vCPUs (AMD EPYC, Intel Xeon).", "rev-vdW-DF2 relaxations from a saddle's two sides in VASP, with the learned potential PET-MAD choosing the steps, 2 runs (64 atoms): 1,598 to 3,106 s each on 16 vCPUs (AMD EPYC, Intel Xeon).", "rev-vdW-DF2 band between two minima in VASP, with the learned potential PET-MAD choosing the steps, 2 runs (64 atoms): 2,493 to 4,976 s each on 32 vCPUs (Intel Xeon).", "rev-vdW-DF2 relaxation of a molecule, and its single points in four functionals, in VASP, 2 runs (2 to 3 atoms): 132 to 209 s each on 16 vCPUs (AMD EPYC)."]}